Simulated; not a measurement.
{"formula": "MgTeO3", "space_group": "Pnma", "property": "Seebeck coefficient against doping and temperature", "of": {"carriers": "electrons"}, "method": {"name": "Boltzmann equation at a constant relaxation time, on r²SCAN's bands with spin–orbit coupling", "program": "The DFT code and BoltzTraP2 26.3.1", "known_error": "In our only tests with gaps over 1 eV in r²SCAN, on three oxides and TiCoSb, whose gaps reach 2.2 eV, it fell short of all 14 measured coefficients, typically by a third."}, "notes": ["BoltzTraP2 interpolated the bands from 244 k-points that symmetry leaves distinct, and misses further points near the edges by about 1 meV.", "Each mass is that of one parabolic band with as many electrons and the same conductivity or Seebeck coefficient.", "The values without an axis are for grains of all orientations side by side.", "While one sign of carrier conducts, the coefficient depends on how the relaxation time changes with energy, and not on its length. The second set of values has scattering in proportion to the density of states, which in doped crystals missed measurements by more, nearly always falling short, and sometimes had the wrong sign.", "Doping only moves the Fermi level in the static crystal's bands, which is crude at 10²¹ per cm³. Phonon drag and polarons are left out, and whether the crystal can be so doped or so heated isn't calculated.", "The remaining notes are on the crystal's structure and ground state.", "The gap in r²SCAN is typically 20 to 30% too narrow, by our tests."], "caution": "Some of these results are doubtful; see the notes after them.", "values": {"net_doping_per_cm3": [1e+18, 1e+19, 1e+20, 1e+21], "seebeck_coefficient_microvolt_per_K": {"300 K": [-670, -472, -277, -99], "600 K": [-743, -545, -347, -153], "900 K": [-780, -581, -383, -187]}, "seebeck_coefficient_with_scattering_by_density_of_states_microvolt_per_K": {"300 K": [-627, -430, -242, -82], "600 K": [-711, -512, -315, -124], "900 K": [-747, -549, -351, -155]}, "seebeck_coefficient_by_axis_microvolt_per_K": {"a": {"300 K": [-670, -472, -277, -101], "600 K": [-748, -550, -352, -160], "900 K": [-788, -590, -392, -196]}, "b": {"300 K": [-675, -478, -283, -98], "600 K": [-740, -542, -344, -145], "900 K": [-769, -570, -372, -172]}, "c": {"300 K": [-660, -462, -267, -100], "600 K": [-745, -546, -349, -162], "900 K": [-791, -593, -395, -202]}}, "conductivity_over_relaxation_time_1e18_per_ohm_m_s": {"300 K": [0.017, 0.17, 1.6, 17], "600 K": [0.016, 0.16, 1.6, 16], "900 K": [0.015, 0.15, 1.5, 15]}, "conductivity_over_relaxation_time_by_axis_1e18_per_ohm_m_s": {"a": {"300 K": [0.011, 0.11, 1.1, 11], "600 K": [0.011, 0.11, 1.1, 11], "900 K": [0.011, 0.11, 1.1, 10]}, "b": {"300 K": [0.024, 0.24, 2.4, 26], "600 K": [0.024, 0.24, 2.4, 24], "900 K": [0.022, 0.22, 2.2, 20]}, "c": {"300 K": [0.015, 0.15, 1.5, 14], "600 K": [0.014, 0.14, 1.4, 14], "900 K": [0.014, 0.14, 1.3, 13]}}, "fermi_level_above_the_conduction_band_bottom_eV": {"300 K": [-0.14, -0.08, -0.01, 0.09], "600 K": [-0.33, -0.21, -0.08, 0.07], "900 K": [-0.53, -0.35, -0.17, 0.03]}, "conductivity_mass_in_electron_masses": {"300 K": [1.7, 1.7, 1.7, 1.7], "600 K": [1.7, 1.7, 1.7, 1.8], "900 K": [1.8, 1.8, 1.9, 1.9]}, "seebeck_mass_in_electron_masses": {"300 K": [3.9, 3.9, 3.9, 3.6], "600 K": [3.5, 3.5, 3.4, 3.1], "900 K": [3.1, 3.1, 3.0, 2.8]}, "highest_power_factor_over_relaxation_time_1e10_W_per_m_K2_s": {"300 K": 19, "600 K": 38, "900 K": 51}, "doping_at_that_power_factor_per_cm3": {"300 K": 5e+20, "600 K": 9e+20, "900 K": 1e+21}, "seebeck_coefficient_at_that_power_factor_microvolt_per_K": {"300 K": -147, "600 K": -166, "900 K": -187}, "gap_of_these_bands_eV": 3.85}, "structure": {"cell": {"a": 5.999, "b": 7.641, "c": 5.292}, "sites": [["Mg", "4a", 0, 0, 0], ["Te", "4c", 0.009, 0.25, 0.4871], ["O", "4c", 0.4477, 0.25, 0.6604], ["O", "8d", 0.1814, 0.5672, 0.6413]], "relaxed_in": "r²SCAN", "starting_structure": "a guess, made by putting other elements into another crystal's structure, and relaxing or resizing it with learned potentials"}, "ground_state": {"method": "r²SCAN", "program": "dft", "energy_above_hull_meV_per_atom": 62, "magnetic_order": "none"}, "notes_on_the_results": {"notes": ["The bands have a gap of 3.85 eV, against a gap of 3.91 eV without spin–orbit coupling.", "Within 0.3 eV of their bottom, the conduction bands have minima at a point near k = (0, 0.4, 0.32) (4 valleys) and at the zone-boundary point k = (0, 0.5, 0.5) (one valley, 0.04 eV higher). Here k is in the reciprocal axes of the conventional cell. Valleys with a barrier of under 15 meV between them count as one.", "The highest power factor is sought among the dopings of 10¹⁷ to 10²¹ per cm³ that give the coefficient the carriers' own sign, and leave the Fermi level within 0.5 eV of the gap. At 900 K it is still rising at one of those limits.", "The remaining notes are on the crystal's structure and ground state.", "Only estimates put some other structures of this formula higher, so one may still be lower. They rest partly on a stored DFT result in the DFT code's r²SCAN+rVV10, shifted by a fit to the scale of the DFT code's r²SCAN, and partly on a structure that a learned potential relaxed, and DFT didn't."]}, "run_times": {"this_property": ["r²SCAN+SOC single point with band energies, 3 runs (20 atoms, 36 k-points): from 22 s (bands at 39 k-points) to 82 s (bands at 169 k-points) on 16 vCPUs (Intel Xeon), summing to 2.7 min.", "BoltzTraP2, band interpolation and Boltzmann transport (20 atoms, 11 bands, 244 irreducible k-points): 4 s on 4 vCPUs (AMD EPYC).", "BoltzTraP2, band interpolation and search for valleys (20 atoms, 11 bands, 244 irreducible k-points): 3 s on 4 vCPUs (AMD EPYC).", "Together these used 43 vCPU-minutes."]}}